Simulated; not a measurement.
{"material": "amorphous C₆₄H₃₆ at 2.627 g/cm³", "family": "covalent amorphous films", "design": {"base": "C", "second": "H", "second_percent": 36, "third": null, "third_percent": 0, "fourth": null, "fourth_percent": 0, "packing": 100}, "nominal_atomic_percent": {"C": 64.0, "H": 36.0}, "method": "One cell of this glass, which learned potentials quenched from the melt and DFT then relaxed. One cell's values scatter about the glass's. Springs hindered gas molecules from forming while it was hot, and where there is Si they also hinder any O from bonding to C or H. The density is an input. So fast a quench leaves far more dangling bonds than a real film has, and the composition may really crystallise or unmix. VASP then calculated the cells in r²SCAN+rVV10 at one k-point, without spin. A cell counts as relaxed if no force is over 0.15 eV/Å. A learned potential proposes how the ions follow a strain or a field, and directions in which it slides are pinned. That can leave one cell's modulus a fifth too high. The moduli are Voigt's averages, an upper bound. Neighbours are counted within 0.4 Å of the sum of their covalent radii but not across four-membered rings, and their means are over the atoms other than hydrogen. The mean bond length averages each kind of bond's median, and leaves out bonds to hydrogen. The formation energy is from the elements' crystals and molecules, whose runs had their own cutoff and k-meshes, with no correction. The electrons' responses are plain r²SCAN's. The spectrum is of independent electrons on a finer mesh, with the empty bands raised by HSE06's shift. The index is at 633 nm, from ε∞ in a finite field, with that spectrum's dispersion. A defect's absorption can pull a cell's index below √ε∞.", "check_against_measurements": {"summary": "Against measurements on deposited films, at their measured densities, this method's mean error, and its root-mean-square error in a change, were: Young's modulus 15% high and 31% (9 cases, and 4 with no value); index 31% high and 76% (10 cases, and 7 with no value); dielectric constant κ 4% low and 23% (13 cases, and 1 with no value). Over amorphous materials of all sorts, they were 1% high and 2% for 50 bond lengths, and 1% high and 13% for 53 coordination numbers. The index did no better than predicting no change. No formation energy or thermal conductivity was compared.", "properties": {"Young's modulus": {"bar": "missed, with an error in a change of 31%, against a bar of 22% and 143% for predicting no change", "least_change_taken_as_resolved": "37%"}, "dielectric constant κ": {"bar": "missed, with an error in a change of 23%, against a bar of 15% and 40% for predicting no change", "least_change_taken_as_resolved": "27%"}, "mean bond length": {"bar": "missed, with an error in a change of 2.7% among films, against a bar of 2% and 22% for predicting no change", "least_change_taken_as_resolved": "4%"}, "mean coordination number": {"bar": "missed, with an error in a change of 13% (15% among films), against a bar of 10% and 69% for predicting no change", "least_change_taken_as_resolved": "17%"}}, "failed": {"refractive index": "an error in a change of 76%, against a bar of 3.5% and 18% for predicting no change"}}, "atoms_in_the_cell": {"C": 85, "H": 48}, "density_g_per_cm3": 2.627, "youngs_modulus_gpa": 446.867, "mean_coordination": 3.812, "mean_bond_length_angstrom": 1.504, "formation_energy_ev_per_atom": 0.351, "pressure_gpa": 29.224, "bulk_modulus_gpa": 292.065, "shear_modulus_gpa": 179.465, "hse06_gap_between_levels_at_gamma_ev": 0.586, "failures": ["It gave no response to a field. Its ε∞ was very uneven or far too large, as a level in the gap can make it, and is left out."], "structure_from_the_learned_potential": {"cubic_cell_side_angstrom": 8.776, "positions_angstrom": {"C": [[5.709, 3.733, 0.49], [7.992, 2.305, 5.262], [3.051, 0.302, 5.819], [4.765, 5.888, 6.16], [8.465, 6.2, 3.102], [3.365, 7.713, 1.255], [4.532, 7.177, 6.47], [6.374, 1.319, 6.671], [0.837, 4.109, 5.455], [3.129, 7.672, 6.29], [3.094, 0.99, 8.75], [4.526, 3.607, 6.666], [0.145, 8.26, 3.618], [0.945, 0.589, 3.1], [2.249, 3.673, 1.786], [8.244, 7.694, 2.386], [1.126, 3.639, 8.281], [8.329, 7.769, 8.669], [1.753, 1.33, 0.613], [8.514, 3.569, 3.271], [7.173, 0.0, 1.976], [1.945, 5.986, 7.607], [0.364, 7.795, 1.206], [1.722, 1.214, 3.982], [2.542, 8.291, 2.079], [4.341, 1.677, 0.441], [7.727, 0.784, 7.034], [7.867, 8.395, 4.694], [6.94, 7.099, 8.158], [5.218, 0.414, 6.693], [4.109, 6.617, 1.869], [2.474, 7.493, 7.656], [7.579, 0.284, 8.44], [1.585, 4.802, 2.455], [8.596, 1.975, 6.635], [5.793, 1.743, 2.563], [5.925, 4.134, 6.841], [6.029, 5.257, 5.863], [3.733, 5.471, 0.991], [5.509, 7.036, 3.518], [5.221, 2.764, 3.338], [5.624, 7.962, 5.928], [0.105, 4.836, 2.502], [1.44, 2.864, 0.837], [8.031, 8.327, 6.192], [3.03, 3.012, 4.944], [5.883, 8.378, 1.326], [3.774, 4.892, 6.09], [4.082, 1.104, 6.07], [4.846, 8.297, 7.898], [6.337, 5.889, 1.4], [5.906, 4.474, 1.813], [2.887, 4.901, 7.247], [6.118, 8.243, 8.65], [1.705, 0.701, 5.364], [5.0, 0.962, 1.595], [5.423, 2.532, 4.686], [1.255, 1.729, 6.329], [7.276, 6.014, 6.064], [3.65, 4.006, 1.493], [8.363, 3.653, 4.748], [7.667, 1.007, 0.923], [2.72, 2.187, 3.766], [2.255, 3.582, 7.304], [6.449, 5.846, 8.69], [3.472, 8.242, 8.62], [4.101, 4.921, 3.673], [6.728, 0.488, 4.362], [4.281, 2.521, 5.647], [6.087, 4.658, 8.201], [3.469, 4.415, 4.733], [4.666, 4.014, 2.662], [6.963, 7.348, 6.593], [1.858, 3.064, 5.951], [8.584, 3.086, 7.707], [4.131, 6.37, 3.414], [6.723, 0.893, 3.021], [6.558, 1.745, 5.222], [4.258, 3.216, 0.394], [5.547, 7.05, 1.961], [0.95, 5.2, 8.5], [1.374, 0.296, 1.692], [5.544, 8.257, 4.434], [3.641, 3.626, 7.846], [0.746, 6.893, 3.944]], "H": [[1.695, 1.435, 7.248], [6.965, 1.811, 0.977], [6.361, 2.882, 0.406], [2.374, 2.889, 2.785], [1.985, 5.748, 2.115], [5.95, 4.798, 4.873], [5.038, 1.554, 8.405], [2.691, 8.093, 3.114], [6.19, 6.293, 3.882], [4.625, 0.029, 4.262], [7.43, 7.43, 4.513], [4.205, 0.637, 2.251], [3.025, 1.346, 7.745], [7.346, 6.009, 1.693], [8.456, 4.713, 1.511], [8.529, 1.654, 4.59], [7.981, 2.782, 8.543], [0.527, 2.857, 3.098], [0.53, 4.687, 6.301], [2.767, 5.707, 0.625], [1.102, 5.455, 0.735], [0.751, 6.66, 5.002], [4.349, 5.558, 0.111], [1.39, 6.114, 6.67], [2.61, 7.044, 5.573], [0.463, 2.853, 1.296], [1.371, 4.828, 4.859], [6.214, 2.139, 7.343], [3.395, 6.855, 4.035], [0.252, 7.509, 7.918], [1.036, 1.083, 8.613], [6.744, 4.073, 2.328], [8.701, 5.472, 8.3], [1.058, 6.987, 1.158], [6.686, 3.434, 6.595], [8.586, 1.439, 1.216], [7.89, 5.52, 6.803], [7.65, 3.055, 2.878], [7.891, 6.042, 5.198], [1.598, 8.119, 7.68], [7.591, 5.971, 3.673], [1.138, 8.58, 5.387], [0.216, 7.911, 6.438], [7.569, 4.338, 4.937], [1.915, 4.809, 3.474], [8.073, 3.941, 7.325], [3.603, 1.786, 3.295], [1.736, 6.732, 3.578]]}}, "structure_relaxed_by_dft": {"cubic_cell_side_angstrom": 8.776, "positions_angstrom": {"C": [[5.706, 3.721, 0.51], [8.012, 2.291, 5.244], [3.081, 0.321, 5.832], [4.779, 5.893, 6.193], [8.44, 6.199, 3.123], [3.365, 7.716, 1.265], [4.56, 7.213, 6.588], [6.404, 1.322, 6.684], [0.866, 4.087, 5.422], [3.157, 7.688, 6.309], [3.081, 0.98, 8.767], [4.536, 3.621, 6.691], [0.16, 8.25, 3.625], [0.939, 0.596, 3.101], [2.204, 3.674, 1.781], [8.239, 7.687, 2.403], [1.109, 3.65, 8.256], [8.33, 7.754, 8.669], [1.726, 1.333, 0.596], [8.521, 3.576, 3.25], [7.168, 8.763, 1.979], [1.917, 6.0, 7.588], [0.356, 7.785, 1.215], [1.761, 1.198, 3.991], [2.514, 8.271, 2.073], [4.329, 1.673, 0.458], [7.757, 0.781, 7.035], [7.878, 8.386, 4.704], [6.96, 7.09, 8.179], [5.248, 0.422, 6.712], [4.104, 6.618, 1.883], [2.453, 7.512, 7.655], [7.583, 0.277, 8.434], [1.558, 4.864, 2.412], [8.612, 1.97, 6.624], [5.838, 1.759, 2.565], [5.939, 4.142, 6.862], [6.042, 5.256, 5.886], [3.725, 5.473, 0.993], [5.514, 7.031, 3.526], [5.243, 2.766, 3.368], [5.645, 7.96, 5.941], [0.084, 4.859, 2.49], [1.398, 2.887, 0.787], [8.045, 8.319, 6.198], [3.067, 2.982, 4.963], [5.878, 8.376, 1.335], [3.778, 4.918, 6.101], [4.12, 1.116, 6.091], [4.838, 8.225, 7.883], [6.326, 5.886, 1.414], [5.898, 4.466, 1.834], [2.873, 4.915, 7.244], [6.124, 8.222, 8.655], [1.724, 0.697, 5.377], [5.005, 0.974, 1.62], [5.44, 2.538, 4.703], [1.267, 1.721, 6.342], [7.294, 6.012, 6.077], [3.633, 4.015, 1.496], [8.38, 3.643, 4.729], [7.672, 0.993, 0.919], [2.771, 2.119, 3.823], [2.255, 3.598, 7.285], [6.474, 5.826, 8.711], [3.451, 8.24, 8.633], [4.091, 4.93, 3.681], [6.73, 0.477, 4.375], [4.321, 2.545, 5.685], [6.124, 4.636, 8.224], [3.47, 4.417, 4.741], [4.638, 4.011, 2.671], [6.977, 7.348, 6.604], [1.877, 3.05, 5.95], [8.576, 3.097, 7.675], [4.127, 6.382, 3.43], [6.773, 0.916, 3.026], [6.583, 1.724, 5.228], [4.25, 3.214, 0.401], [5.536, 7.048, 1.968], [0.927, 5.204, 8.477], [1.35, 0.287, 1.687], [5.556, 8.252, 4.445], [3.632, 3.64, 7.86], [0.737, 6.873, 3.977]], "H": [[1.702, 1.454, 7.272], [6.958, 1.785, 0.966], [6.352, 2.864, 0.443], [2.223, 2.987, 2.633], [1.928, 5.808, 2.044], [5.966, 4.782, 4.895], [5.021, 1.521, 8.416], [2.579, 8.0, 3.1], [6.184, 6.279, 3.89], [4.624, 0.013, 4.274], [7.45, 7.424, 4.526], [4.224, 0.653, 2.304], [3.036, 1.329, 7.757], [7.326, 6.022, 1.731], [8.424, 4.745, 1.501], [8.553, 1.645, 4.572], [7.967, 2.795, 8.514], [0.548, 2.878, 3.079], [0.558, 4.673, 6.264], [2.769, 5.719, 0.599], [1.092, 5.441, 0.715], [0.737, 6.639, 5.037], [4.364, 5.561, 0.135], [1.377, 6.129, 6.644], [2.672, 7.055, 5.569], [0.423, 2.872, 1.26], [1.42, 4.795, 4.825], [6.257, 2.151, 7.355], [3.384, 6.882, 4.034], [0.263, 7.495, 7.927], [1.009, 1.074, 8.597], [6.743, 4.067, 2.351], [8.673, 5.473, 8.3], [1.057, 6.979, 1.163], [6.672, 3.422, 6.584], [8.583, 1.441, 1.216], [7.928, 5.522, 6.802], [7.671, 3.036, 2.858], [7.888, 6.044, 5.195], [1.581, 8.149, 7.657], [7.567, 5.95, 3.689], [1.169, 8.567, 5.41], [0.227, 7.889, 6.442], [7.599, 4.337, 4.952], [1.917, 4.859, 3.418], [8.065, 3.937, 7.262], [3.432, 2.035, 2.991], [1.72, 6.678, 3.608]]}}, "run_times": ["melt and quenches on learned NEPs in LAMMPS, and an anneal on PET-MAD-S 1.6, 6 runs (133 to 134 atoms): 6,106 to 14,783 s each on 4 vCPUs (AMD EPYC, Intel Xeon).", "r²SCAN+rVV10 relaxation in VASP, 6 runs (133 to 134 atoms): 438 to 1,426 s each on 16 vCPUs (AMD EPYC).", "r²SCAN response to a field in VASP, with no result: 3,350 s on 16 vCPUs (AMD EPYC).", "r²SCAN+rVV10 elastic constants in VASP, 6 runs (133 to 134 atoms): 497 to 913 s each on 16 vCPUs (AMD EPYC, Intel Xeon).", "HSE06 levels in VASP, 4 runs (133 to 134 atoms): 68 to 508 s each on 16 vCPUs (AMD EPYC, Intel Xeon).", "r²SCAN optical spectrum in VASP, 4 runs (133 to 134 atoms): 348 to 500 s each on 16 vCPUs (AMD EPYC).", "r²SCAN response to a field in VASP, 3 runs (133 to 134 atoms): 622 to 1,525 s each on 16 vCPUs (AMD EPYC).", "r²SCAN+rVV10 force constants in VASP, 3 runs (133 to 134 atoms): 327 to 660 s each on 16 vCPUs (AMD EPYC, Intel Xeon)."]}